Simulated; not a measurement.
{"formula": "Y3Sb2As", "space_group": "I4/mmm", "property": "optical response and colour of a metal", "method": {"name": "r²SCAN+rVV10", "program": "dft", "known_error": "In our tests on 21 metals, its reflectance near 633 nm missed the measured one by 4 percentage points in the median, but by 19 to 28 in copper, TiN and AuAl₂, and in an earlier test by 38 in VN."}, "notes": ["The spectrum is that of independent particles, without local fields or spin–orbit coupling. The free electrons' damping isn't calculated, but taken as 0.1 eV. The transitions between bands are smeared by 0.1 eV, and their lifetimes, which would smooth peaks and dips, are left out.", "A reflectance is a flat surface's at normal incidence, and the colour is that of its mirror reflection in daylight. They and ε are means over polarisations. The film is free-standing and has that mean ε, and the sunlight is AM1.5G. The sphere is far smaller than the wavelength, and a value for a range is a mean over photon energy.", "The lowest plasmon is taken as the first energy at which ε₁ rises through zero with an ε₂ under 2, or under 5 if that zero is sharp. The strongest peak of energy loss can lie far higher. Over 8 eV ε₁ often grazes zero, so the plasmon can be many eV wide, and another zero could have counted. Its energy hasn't been tested against measurement."], "values": {"unscreened_plasma_energy_of_free_electrons_eV": 1.93, "polarisation_of_plasmon_and_onset": "none, as they are those of the mean ε", "lowest_plasmon_eV": 15.43, "interband_onset_eV": null, "reflectance_percent": {"450 nm": 37, "550 nm": 38, "633 nm": 38, "650 nm": 38}, "permittivity_at_633_nm": {"ε1": 8.4, "ε2": 11}, "interband_ε2": {"0.5 eV": 5.4, "0.75 eV": 2.7, "1 eV": 7.3, "1.25 eV": 14, "1.5 eV": 13, "2 eV": 11, "3 eV": 11, "5 eV": 11}, "colour_CIELAB": {"L*": 68, "a*": 0, "b*": 1, "C*": 1}, "sunlight_absorbed_by_an_opaque_piece_percent": 61, "daylight_through_a_10_nm_film_percent": 37, "width_of_hyperbolic_range_eV": 0.0, "absorption_of_a_small_sphere_in_water_um2_per_um3": {"400 to 700 nm": 12, "700 to 1350 nm": 4.5}, "mean_interband_ε2_from_800_to_2500_nm": 8.3}, "structure": {"cell": {"a": 4.291, "c": 18.162}, "sites": [["Y", "2a", 0, 0, 0], ["Y", "4e", 0, 0, 0.3405], ["Sb", "4e", 0, 0, 0.168], ["As", "2b", 0, 0, 0.5]], "relaxed_in": "r²SCAN+rVV10", "starting_structure": "a calculated one from the Alexandria database"}, "ground_state": {"method": "r²SCAN+rVV10", "program": "dft", "energy_above_hull_meV_per_atom": 34, "magnetic_order": "none"}, "notes_on_the_results": {"notes": ["The free electrons' plasma energy is 1.93 eV (1.9 across c and 2.0 along c). The mean ε₁ first rises through zero at 0.55 eV, but with an ε₂ of 6.5 that is too damped to count as a plasmon. The lowest zero that is sharp, or has little loss, is the plasmon at 15.43 eV.", "Up to 8 eV, the mean ε₂ of the transitions between bands has local peaks of 14 at 1.3 eV and 8.6 at 7.2 eV. It is already over 1 at 0.3 eV, the lowest energy that is looked at, so no onset is given. A clear window, in which it stays under 1 just above the plasmon, is looked for only where the plasmon lies under 5 eV.", "Between 0.5 and 5 eV, a small sphere of it in water absorbs with its most prominent peak at 0.52 eV, where its cross-section for each volume is 6.9 μm² per μm³ and ε is −0.31 + 5.2i for the polarisation that absorbs most. By 5 eV that cross-section has risen further, to 43. The sphere's plasmon needs ε₁ near −3.5 and a small ε₂."]}, "run_times": {"this_property": ["r²SCAN+rVV10 single point with independent-particle optics (6 atoms, 400 k-points, 200-point k-mesh for the optics, 101 bands, k·p interpolation between the k-points): 57 s on 4 vCPUs (Intel Xeon)."]}}